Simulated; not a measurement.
{"formula": "Ba2BiAt", "space_group": "R-3m", "property": "Bader charges", "method": {"name": "r²SCAN+rVV10, with Bader's analysis of the density", "program": "our DFT code", "known_error": "In our tests on over 100 crystals, our DFT code's and VASP's mean charges of an element differed by 0.01 e in the median, and by about 0.3 e at most, in perchlorates, where our DFT code's match a calculation with all the electrons."}, "notes": ["A Bader charge is not an oxidation state: in a salt it's usually smaller, and in an alloy it also counts how the atoms share the space.", "Our own script averages the atoms' charges, and gives any maximum of the density on a bond between two like atoms of a non-metal or metalloid to those atoms.", "The values leave out spin–orbit coupling.", "The remaining notes are on the crystal's structure and ground state.", "Nearly all the compounds of At from which the hull is built are copies of like elements' compounds, so a missing competing phase is likelier than usual.", "Spin–orbit coupling, left out unless a result names it, is strong in At. In our r²SCAN tests it raised four astatides' formation energies by 0.2 eV per At atom, lowered KAtF₄'s by as much, and narrowed the astatides' gaps by up to 0.9 eV.", "The ground state's two gaps alone don't show whether spin–orbit coupling has inverted the bands.", "Without spin–orbit coupling, the gap in r²SCAN+rVV10 of a compound of Pb, Bi or Po can be far wider than the real one, as it is in PbTe and Bi₂Te₃.", "With spin–orbit coupling a gap in r²SCAN+rVV10 is usually too narrow, unless the bands are inverted, so it needn't be nearer the real one than the gap without."], "structure": {"cell": {"a": 5.129, "c": 25.035}, "sites": [["Ba", "6c", 0, 0, 0.261], ["Bi", "3a", 0, 0, 0], ["At", "3b", 0, 0, 0.5]], "relaxed_in": "r²SCAN+rVV10", "starting_structure": "a guess, made by putting other elements into another crystal's structure, with its cell estimated from like compounds, by learned potentials and a fit to DFT's volumes"}, "values": {"mean_charges_e": {"Ba": 1.32, "Bi": -1.82, "At": -0.83}, "mean_basin_volumes_Å3": {"Ba": 32.1, "Bi": 62.9, "At": 63.0}}, "ground_state": {"method": "r²SCAN+rVV10", "program": "our DFT code", "energy_above_hull_meV_per_atom": 0, "magnetic_order": "none"}, "run_times": {"this_property": ["Our DFT code, r²SCAN+rVV10 single point with Bader charges (4 atoms, 242 k-points): 31 s on 4 vCPUs (Intel Xeon)."]}}